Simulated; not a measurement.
{"material": "amorphous Si₅₉P₂₁Al₂₀ oxide", "family": "silicate glasses and oxynitrides", "design": {"base": "Si", "second": "Al", "second_percent": 20, "third": "P", "third_percent": 21, "fourth": null, "fourth_percent": 0, "nitrogen": 0}, "nominal_atomic_percent": {"Al": 6.66, "O": 66.72, "P": 6.99, "Si": 19.63}, "method": "One cell of this glass, which learned potentials quenched from the melt and DFT then relaxed. One cell's values scatter about the glass's. Springs kept the hot anions from pairing. So fast a quench leaves more disorder than a real glass has, and the composition may really crystallise or unmix. VASP then calculated the cells in r²SCAN+rVV10 at one k-point, without spin. A cell counts as relaxed if no force is over 0.15 eV/Å. A learned potential proposes how the ions follow a strain or a field, and directions in which it slides are pinned. That can leave one cell's modulus a fifth too high. The moduli are Voigt's averages, an upper bound. Neighbours are counted within 1.32 times the cation's usual distance to its three nearest anions, and their means are over the cations. The mean bond length averages each kind of bond's median. The formation energy is from the elements' crystals and molecules, whose runs had their own cutoff and k-meshes, with no correction. The electrons' responses are plain r²SCAN's. The spectrum is of independent electrons on a finer mesh, with the empty bands raised by HSE06's shift. Tauc's line is fitted where α is 30,000 to 200,000 per cm, and no gap is given where it ends well below the cells' lowest transitions. The index is at 633 nm, from ε∞ in a finite field, with that spectrum's dispersion.", "check_against_measurements": {"summary": "Against measurements on dense films and bulk glasses of oxides and oxynitrides, this method's mean error, and its root-mean-square error in a change, were: density 1% low and 5% (45 cases); Young's modulus 18% low and 21% (29 cases); index 1% high and 3% (34 cases); dielectric constant κ 3% low and 37% (76 cases); Tauc gap 13% low and 23% (31 cases, and 1 with no value). Over amorphous materials of all sorts, they were 1% high and 2% for 50 bond lengths, and 1% high and 13% for 53 coordination numbers. No formation energy or thermal conductivity was compared.", "properties": {"density": {"bar": "met", "least_change_taken_as_resolved": "12%"}, "Young's modulus": {"bar": "missed, with an error in a change of 21% (23% among films), against a bar of 11% and 64% for predicting no change", "least_change_taken_as_resolved": "26%"}, "refractive index": {"bar": "missed, with an error in a change of 4.1% among films, against a bar of 3.5% and 19% for predicting no change", "least_change_taken_as_resolved": "7%"}, "dielectric constant κ": {"bar": "missed, with an error in a change of 37% (45% among films), against a bar of 15% and 90% for predicting no change", "least_change_taken_as_resolved": "45%"}, "Tauc gap": {"bar": "missed, with an error in a change of 23%, against a bar of 9% and 39% for predicting no change", "least_change_taken_as_resolved": "26%"}, "mean bond length": {"bar": "missed, with an error in a change of 2.7% among films, against a bar of 2% and 22% for predicting no change", "least_change_taken_as_resolved": "4%"}, "mean coordination number": {"bar": "missed, with an error in a change of 13% (15% among films), against a bar of 10% and 69% for predicting no change", "least_change_taken_as_resolved": "17%"}}}, "atoms_in_the_cell": {"Al": 7, "O": 68, "P": 7, "Si": 20}, "density_g_per_cm3": 2.312, "youngs_modulus_gpa": 63.249, "mean_coordination": 4.0, "mean_bond_length_angstrom": 1.628, "formation_energy_ev_per_atom": -2.862, "bulk_modulus_gpa": 42.048, "shear_modulus_gpa": 25.314, "failures": [], "structure_from_the_learned_potential": {"cubic_cell_side_angstrom": 11.357, "positions_angstrom": {"Al": [[5.242, 3.92, 6.499], [3.447, 4.759, 9.101], [7.654, 5.981, 6.008], [7.582, 11.184, 9.338], [7.22, 2.363, 3.075], [3.35, 3.622, 0.807], [4.87, 7.321, 3.044]], "O": [[8.723, 6.807, 7.223], [1.283, 7.627, 4.292], [6.27, 5.22, 6.616], [7.584, 8.906, 0.08], [2.33, 2.27, 0.406], [11.056, 1.334, 10.345], [7.188, 2.554, 1.333], [2.07, 1.342, 9.255], [4.629, 5.967, 9.323], [11.308, 5.453, 3.775], [10.895, 6.921, 5.987], [10.575, 3.133, 5.509], [4.279, 8.581, 8.012], [0.024, 1.933, 7.756], [3.987, 3.405, 2.368], [3.186, 5.345, 0.57], [2.641, 10.448, 7.475], [2.889, 10.76, 0.901], [1.727, 2.793, 5.939], [10.884, 4.599, 10.4], [10.994, 9.654, 4.424], [1.092, 6.136, 1.507], [3.227, 7.233, 2.298], [5.37, 7.68, 10.883], [2.485, 7.621, 0.001], [9.3, 1.115, 0.958], [6.468, 8.952, 6.58], [5.002, 8.265, 4.464], [6.506, 7.483, 8.707], [9.034, 10.223, 9.222], [8.848, 4.847, 5.342], [7.394, 7.174, 4.827], [11.068, 2.937, 1.088], [5.089, 5.642, 3.283], [7.747, 1.043, 8.136], [3.57, 4.208, 7.377], [10.652, 7.691, 2.601], [4.314, 0.865, 10.637], [3.788, 3.384, 10.194], [9.973, 5.276, 1.43], [9.829, 10.412, 6.647], [10.54, 8.362, 8.022], [1.269, 9.429, 2.386], [3.958, 3.977, 5.04], [6.212, 10.158, 8.966], [1.761, 5.427, 5.745], [6.878, 0.363, 5.741], [0.166, 10.803, 8.606], [9.152, 0.145, 4.396], [0.402, 0.293, 1.351], [1.797, 5.235, 9.23], [5.334, 9.989, 0.44], [1.933, 8.412, 8.868], [0.192, 7.117, 10.302], [0.812, 9.574, 11.125], [6.917, 5.638, 10.419], [7.452, 1.039, 10.696], [5.731, 2.375, 6.976], [6.112, 3.32, 3.979], [6.958, 0.686, 3.15], [10.834, 5.875, 8.159], [8.854, 3.239, 11.098], [8.253, 2.574, 6.166], [3.433, 9.93, 9.89], [5.942, 8.051, 1.874], [8.802, 2.918, 3.729], [7.294, 9.637, 4.194], [0.173, 0.679, 5.411]], "P": [[9.069, 3.371, 5.155], [10.184, 7.023, 7.358], [3.076, 9.451, 8.438], [5.951, 6.572, 9.853], [2.534, 6.588, 1.147], [8.127, 1.95, 0.314], [6.215, 8.653, 0.508]], "Si": [[10.998, 6.138, 2.326], [1.348, 10.37, 1.097], [0.318, 5.683, 9.549], [5.919, 8.878, 8.068], [0.5, 0.981, 8.984], [6.498, 8.487, 5.013], [10.151, 4.062, 0.352], [10.374, 10.901, 5.216], [3.081, 1.891, 10.383], [7.085, 1.543, 6.809], [10.169, 10.003, 8.165], [0.285, 2.086, 6.171], [0.346, 8.651, 3.43], [4.069, 10.711, 11.151], [1.327, 8.25, 10.374], [4.808, 4.124, 3.536], [10.891, 1.398, 0.593], [0.662, 6.305, 4.969], [7.532, 11.198, 4.355], [2.635, 4.104, 6.017]]}}, "structure_relaxed_by_dft": {"cubic_cell_side_angstrom": 11.386, "positions_angstrom": {"Al": [[5.243, 3.932, 6.543], [3.455, 4.78, 9.132], [7.675, 5.987, 6.02], [7.616, 11.22, 9.34], [7.248, 2.357, 3.05], [3.338, 3.642, 0.808], [4.877, 7.327, 3.064]], "O": [[8.758, 6.813, 7.213], [1.299, 7.658, 4.318], [6.3, 5.214, 6.644], [7.573, 8.97, 0.125], [2.33, 2.277, 0.419], [11.074, 1.309, 10.367], [7.214, 2.552, 1.307], [2.065, 1.324, 9.303], [4.626, 6.002, 9.374], [0.022, 5.444, 3.783], [10.936, 6.915, 5.999], [10.57, 3.136, 5.539], [4.303, 8.625, 8.04], [0.025, 1.936, 7.784], [3.955, 3.448, 2.383], [3.162, 5.357, 0.558], [2.703, 10.526, 7.543], [2.868, 10.799, 0.9], [1.713, 2.822, 5.968], [10.941, 4.611, 10.434], [11.035, 9.697, 4.414], [1.095, 6.197, 1.502], [3.253, 7.232, 2.289], [5.374, 7.735, 10.911], [2.5, 7.65, 0.001], [9.319, 1.124, 0.957], [6.492, 8.973, 6.607], [5.006, 8.296, 4.475], [6.51, 7.498, 8.745], [9.054, 10.241, 9.214], [8.854, 4.855, 5.326], [7.379, 7.187, 4.854], [11.114, 2.926, 1.079], [5.091, 5.654, 3.34], [7.764, 1.024, 8.111], [3.584, 4.216, 7.412], [10.665, 7.679, 2.657], [4.32, 0.873, 10.686], [3.772, 3.398, 10.221], [10.031, 5.268, 1.443], [9.863, 10.42, 6.646], [10.571, 8.37, 8.013], [1.25, 9.401, 2.35], [3.984, 3.976, 5.074], [6.241, 10.183, 9.003], [1.793, 5.452, 5.777], [6.878, 0.396, 5.707], [0.169, 10.816, 8.61], [9.169, 0.14, 4.413], [0.378, 0.271, 1.356], [1.804, 5.252, 9.228], [5.316, 10.008, 0.49], [1.971, 8.456, 8.887], [0.221, 7.141, 10.304], [0.823, 9.607, 11.125], [6.897, 5.686, 10.493], [7.515, 1.068, 10.68], [5.727, 2.376, 6.989], [6.121, 3.302, 3.94], [7.004, 0.672, 3.114], [10.851, 5.888, 8.182], [8.902, 3.247, 11.123], [8.244, 2.599, 6.166], [3.474, 9.942, 9.94], [5.939, 8.047, 1.88], [8.816, 2.912, 3.737], [7.293, 9.663, 4.217], [0.162, 0.695, 5.429]], "P": [[9.075, 3.379, 5.158], [10.218, 7.027, 7.362], [3.112, 9.501, 8.483], [5.941, 6.611, 9.9], [2.542, 6.613, 1.139], [8.167, 1.962, 0.296], [6.206, 8.686, 0.535]], "Si": [[11.048, 6.137, 2.344], [1.332, 10.383, 1.09], [0.327, 5.699, 9.564], [5.944, 8.903, 8.098], [0.498, 0.966, 9.005], [6.5, 8.512, 5.036], [10.205, 4.064, 0.352], [10.406, 10.932, 5.221], [3.077, 1.893, 10.421], [7.088, 1.554, 6.8], [10.201, 10.015, 8.167], [0.272, 2.101, 6.194], [0.346, 8.662, 3.442], [4.071, 10.747, 11.205], [1.35, 8.277, 10.387], [4.811, 4.126, 3.553], [10.918, 1.385, 0.588], [0.692, 6.322, 4.987], [7.553, 11.224, 4.344], [2.65, 4.115, 6.047]]}}, "run_times": ["melt and quench on the learned potential PET-MAD-S 1.6 (with VASP's single points, to correct its pressure), 6 runs (102 to 103 atoms): 6,797 to 8,279 s each on 4 vCPUs (AMD EPYC).", "r²SCAN+rVV10 relaxation in VASP, 6 runs (102 to 103 atoms): 460 to 2,271 s each on 16 vCPUs (AMD EPYC).", "r²SCAN response to a field in VASP, 4 runs (102 atoms): 757 to 1,692 s each on 16 vCPUs (AMD EPYC, Intel Xeon).", "r²SCAN response to a field in VASP (again, by damped steps, as the Born charges had missed their sum rule), 3 runs (102 atoms): 1,969 to 2,208 s each on 16 vCPUs (AMD EPYC).", "r²SCAN+rVV10 force constants in VASP, 4 runs (102 atoms): 463 to 754 s each on 16 vCPUs (AMD EPYC, Intel Xeon).", "r²SCAN+rVV10 elastic constants in VASP, 5 runs (102 to 103 atoms): 759 to 1,097 s each on 16 vCPUs (AMD EPYC, Intel Xeon).", "HSE06 levels in VASP, 4 runs (102 atoms): 122 to 173 s each on 16 vCPUs (AMD EPYC).", "r²SCAN optical spectrum in VASP, 4 runs (102 atoms): 389 to 871 s each on 16 vCPUs (AMD EPYC, Intel Xeon).", "r²SCAN response to a field in VASP (again, by damped steps, as the Born charges had missed their sum rule), with no result: 2,477 s on 16 vCPUs (AMD EPYC).", "r²SCAN+rVV10 elastic constants in VASP, with no result: 684 s on 16 vCPUs (Intel Xeon)."]}